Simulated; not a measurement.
{"formula": "BaCu4As2", "space_group": "R-3m", "property": "thermal expansion", "method": {"name": "harmonic phonons by finite displacements in r²SCAN", "program": "Our DFT code for the forces and phonopy 4.13 for the interpolation, with our own scripts for the force constants and sums", "known_error": "In our tests of r²SCAN, 11 of 136 crystals with a measured structure had an imaginary mode, and in 7 crystals whose lowest mode was at 20i to 73i cm⁻¹, VASP's lay within 9 cm⁻¹ of it."}, "notes": ["The electrons are smeared by 0.15 eV, which weakens any anomaly that comes from the Fermi surface.", "In a metal an imaginary mode can depend on the functional: in our test on a compound without moments, one of about 70i cm⁻¹ in r²SCAN was a real 75 in PBEsol.", "The k-points can move a metal's low modes far: in our tests a denser mesh raised one by half in one metal, and made a large imaginary one real in another.", "Wavevectors q are in the reciprocal axes of the conventional cell.", "The remaining notes are on the crystal's structure and ground state.", "A real form can lie above another if it is made at high pressure or temperature. DFT can also misrank two forms, as r²SCAN puts rutile above anatase, and hcp Co above bcc."], "caution": "Some of these results are doubtful; see the notes after them.", "structure": {"cell": {"a": 4.189, "c": 24.705}, "sites": [["Ba", "3a", 0, 0, 0], ["Cu", "6c", 0, 0, 0.1445], ["Cu", "6c", 0, 0, 0.4442], ["As", "6c", 0, 0, 0.2428]], "relaxed_in": "r²SCAN", "starting_structure": "a measured one from the Crystallography Open Database"}, "values": {"mean_linear_expansion_at_300_K_1e-6_per_K": null}, "ground_state": {"method": "r²SCAN", "program": "our DFT code", "energy_above_hull_meV_per_atom": 47, "magnetic_order": "none"}, "notes_on_the_results": {"notes": ["No expansion was calculated, since the quasi-harmonic approximation needs every phonon to be real.", "The imaginary modes weren't calculated again with more k-points, although too few can make one where the bands are steep.", "There are imaginary modes at 2 of the 4 wavevectors that were calculated. The lowest calculated mode is 45i cm⁻¹ at q = (1/2, 0, 1/2). It has 80% of its kinetic energy on Cu and 19% on As, and moves the atoms mostly perpendicular to c. Cu moves furthest. So the crystal, as calculated, would distort at 0 K, unless zero-point motion prevents it. Heat can make such a structure stable, which harmonic phonons can't show.", "The remaining notes are on the crystal's structure and ground state.", "Another structure of this formula, one from Alexandria in space group Cmmm, lies 29 meV per atom below the crystal."]}, "run_times": {"this_property": ["Our DFT code, r²SCAN single point (7 atoms, 800 k-points): 17 s on 4 vCPUs (AMD EPYC).", "Our DFT code, r²SCAN single point, 28 runs: from 23 s (7 atoms, 800 k-points) to 3.0 min (14 atoms, 400 k-points) on 16 vCPUs, summing to 24 min.", "phonopy, phonon spectrum and thermal properties from given force constants (7 atoms): 2 s on 4 vCPUs (AMD EPYC).", "phonopy, phonon density of states from given force constants (7 atoms): 2 s on 4 vCPUs (AMD EPYC).", "Together these used 6.3 vCPU-hours."]}}